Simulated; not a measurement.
{"formula": "Bi2MnScO6", "space_group": "C2/c", "property": "Bader charges", "method": {"name": "r²SCAN+U (U = 1.7 eV on Mn), with Bader's analysis of the density", "program": "our DFT code", "known_error": "In our tests on over 100 crystals, our DFT code's and VASP's mean charges of an element differed by 0.01 e in the median, and by about 0.3 e at most, in perchlorates, where our DFT code's match a calculation with all the electrons."}, "notes": ["A Bader charge is not an oxidation state: in a salt it's usually smaller, and in an alloy it also counts how the atoms share the space.", "Our own script averages the atoms' charges, and gives any maximum of the density on a bond between two like atoms of a non-metal or metalloid to those atoms.", "The values leave out spin–orbit coupling.", "The remaining notes are on the crystal's structure and ground state.", "In our tests on oxides, the gap in r²SCAN with a U missed measured ones by 0.5 eV on average, and was about as often too wide as too narrow.", "r²SCAN+U can choose the wrong magnetic order, or give one to a crystal that really has none."], "caution": "The crystal's structure or ground state is in some doubt; see the notes after the results.", "values": {"mean_charges_e": {"Bi": 1.9, "Mn": 1.85, "Sc": 2.08, "O": -1.29}, "mean_basin_volumes_Å3": {"Bi": 18.6, "Mn": 8.1, "Sc": 8.4, "O": 12.8}}, "structure": {"cell": {"a": 9.613, "b": 5.8, "c": 9.829, "beta": 107.38}, "sites": [["Bi", "8f", 0.1349, 0.213, 0.6241], ["Mn", "4c", 0.25, 0.25, 0], ["Sc", "4e", 0, 0.2213, 0.25], ["O", "8f", 0.094, 0.1651, 0.0846], ["O", "8f", 0.1516, 0.065, 0.8379], ["O", "8f", 0.1565, 0.4241, 0.3792]], "relaxed_in": "r²SCAN+U (U = 1.7 eV on Mn)", "starting_structure": "a calculated one from the Materials Project"}, "ground_state": {"method": "r²SCAN+U", "program": "our DFT code", "energy_above_hull_meV_per_atom": 33, "magnetic_order": "antiferromagnetic", "kind_of_order_is_decided_in_this_method": false}, "notes_on_the_results": {"notes": ["The remaining notes are on the crystal's structure and ground state.", "The magnetic order is undecided, since the lowest states are too close to rank with confidence.", "The gap depends on the order: in r²SCAN+U and on the same k-points, another state, with a net moment of 4.0 μB per formula unit, has a gap that is 0.12 eV narrower."]}, "run_times": {"this_property": ["Our DFT code, r²SCAN+U single point with Bader charges (40 atoms, 96 k-points, spin-polarised): 2.8 min on 16 vCPUs (AMD EPYC)."]}}